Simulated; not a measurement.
{"formula": "NpSbTe", "space_group": "P4/nmm", "property": "Mössbauer parameters", "of": {"nucleus": "237Np"}, "method": {"name": "r²SCAN+rVV10", "program": "dft", "known_error": "In our tests its isomer shifts missed 6 measured ones by 6 mm/s on average, of a range of 92."}, "notes": ["The parameters are for atoms at rest. They are calculated with harder PAW data than usual. Velocities are for the γ ray of 59.54 keV. The coupling is eQVzz, for the ground level's tabulated quadrupole moment Q of +3886 mb (Stone, IAEA, INDC(NDS)-0833, 2021).", "The isomer shift is against NpAl₂, from the density at the nucleus by a straight line that is fitted to the measured shifts of 6 sites. So few sites, of which only one is in a metal, make the known error itself unsure. The one of Np(VI) was missed by 16 mm/s when it was left out of the fit. We haven't compared this nucleus's calculated couplings with measured ones.", "Spin–orbit coupling is left out, which can move the gradients at and beside Np, Sb and Te. In our tests it moved some heavy elements' by next to nothing, and Bi's in Bi₂Se₃ by over half.", "The gradients are those of the magnetic state, whose order, uneven filling of the orbitals or slight distortion can give a site a gradient or an asymmetry that the structure's symmetry forbids.", "The remaining notes are on the crystal's structure and ground state.", "A partly filled 5f shell has several states in r²SCAN, and a calculation can end in one that is up to 0.1 eV per atom above the lowest, with another gap and another ranking of the magnetic orders. In our tests, r²SCAN's volumes for metals with moments on uranium, plutonium or americium ran from 6% too small to 15% too large.", "The ground state's moments on neptunium are the spins alone, without the orbital moments that spin–orbit coupling brings. The real moments on neptunium, and their order, may be quite different, and in many such metals they vanish.", "DFT can miss strong correlation in the 5f bands of neptunium, so the real states at the Fermi level may be quite different.", "r²SCAN+rVV10 can give a metal moments that are too large, or that the real one lacks, and can choose the wrong order."], "caution": "The crystal's structure or ground state is in some doubt; see the notes after the results.", "structure": {"origin_choice": 2, "cell": {"a": 4.325, "c": 9.305}, "sites": [["Np", "2c", 0.25, 0.25, 0.2749], ["Sb", "2a", 0.75, 0.25, 0], ["Te", "2c", 0.25, 0.25, 0.6283]], "relaxed_in": "r²SCAN+rVV10", "starting_structure": "a calculated one from the Materials Project"}, "values": {"sites": {"Np": {"isomer_shift_mm_per_s": 25, "quadrupole_coupling_mm_per_s": null}}}, "ground_state": {"method": "r²SCAN+rVV10", "program": "dft", "energy_above_hull_meV_per_atom": 0, "magnetic_order": "antiferromagnetic"}, "notes_on_the_results": {"notes": ["At Np the calculation gives a quadrupole coupling eQVzz of +5.96 mm/s, from Vzz = +3.04 along c (towards a neighbouring Te) and η = 0.19, with Vzz in 10²¹ V/m².", "No quadrupole coupling is given as a value, since the f shell may be partly filled, and this calculation can't be relied on for which of its orbitals are filled.", "No hyperfine field is given, since at Np it usually comes mostly from the 5f electrons' orbital moment, which needs spin–orbit coupling.", "The remaining notes are on the crystal's structure and ground state.", "In its magnetic order, a distortion strains the crystal by up to 0.7% and shifts atoms by up to 0.04 Å, which is averaged out in the structure that is given.", "The ground state's bands, in r²SCAN+rVV10, touch or overlap only slightly, and that functional can close a real gap.", "Spin–orbit coupling takes the ground state's density of states at the Fermi level from 0.15 to 0.19 per eV per atom."]}, "run_times": {"this_property": ["r²SCAN+rVV10 single point with electric field gradients, 2 runs (12 atoms, spin-polarised, 800 eV cutoff): 4.7 min (252 k-points) and 30 min (550 k-points) on 16 vCPUs (AMD EPYC)."]}}